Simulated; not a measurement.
{"formula": "SrVF6", "space_group": "P-1", "property": "surface energy and band edges", "of": {"face": "(1 -1 0)", "termination": "F, with F at 0.25 Å and F at 1.13 Å beneath it as cut"}, "method": {"name": "r²SCAN+U (U = 1 eV on V) on a slab, with HSE06 for the band edges that are marked so", "program": "dft", "known_error": "Magnets with a gap are untested, and on ten faces of other crystals ionisation energies were on average 0.8 eV too low in r²SCAN and 0.4 eV off in HSE06, and up to 1.7 and 1.1 too low. No slab in those tests had a U."}, "notes": ["The slab was started in the crystal's magnetic order, and no other was tried at the face.", "The band edges are the crystal's own, and leave out the face's states in the gap.", "The moments are sizes, for each element's outermost atoms, however deep those lie. Each is within a sphere whose radius is about 0.4 of its atom's shortest bond, so a change in that bond at the face changes the value by that alone.", "The cut breaks 14.0 Sr–F (2.64 to 2.65 Å) bonds per nm², for the two new faces together.", "The slab is bare and stoichiometric. A learned potential (PET-OMat) chose its cut and starting positions, from which r²SCAN+U relaxed it, with its middle held. A reconstruction may have been missed.", "The remaining notes are on the crystal's structure and ground state.", "In our tests on five chlorides and bromides, the gap in r²SCAN with a U was up to 1.5 eV too narrow. We have tested no fluoride, whose gap may be several eV too narrow.", "r²SCAN+U can choose the wrong magnetic order, or give one to a crystal that really has none.", "A U can give moments to a compound with one d electron that really has none, as it does the metal SrVO₃, and VO₂, whose ions really pair.", "With a U, an order of the d orbitals can distort a crystal far more than it really does."], "caution": "Some of these results are doubtful; see the notes after them.", "values": {"surface_energy_J_per_m2": 0.21, "ionisation_energy_eV": 7.48, "electron_affinity_eV": 6.12, "ionisation_energy_hse06_eV": 8.92, "electron_affinity_hse06_eV": 5.62, "gap_at_face_eV": 1.07, "filled_surface_states_above_valence_top_eV": 0.29, "tensile_surface_stress_averaged_over_directions_N_per_m": 0.9, "outer_atoms_move_out_from_slab_middle_A": {"F": -0.03}, "moment_within_spheres_of_topmost_atoms_μB": {"V": 0.77}, "their_moment_within_spheres_in_the_crystal_μB": {"V": 0.77}}, "structure": {"cell": {"a": 4.626, "b": 4.646, "c": 4.819, "alpha": 98.12, "beta": 98.09, "gamma": 98.47}, "sites": [["Sr", "1a", 0, 0, 0], ["V", "1h", 0.5, 0.5, 0.5], ["F", "2i", 0.1886, 0.2582, 0.5767], ["F", "2i", 0.2504, 0.5717, 0.1878], ["F", "2i", 0.4251, 0.8165, 0.747]], "relaxed_in": "r²SCAN+U (U = 1 eV on V)", "starting_structure": "a calculated one, made by putting other elements into a structure from the Materials Project or the Crystallography Open Database and relaxing it with the learned potential PET-OMat", "slab": {"atoms": 40, "thickness_A": 17.6, "surface_cell": {"a": 4.82, "b": 6.05, "gamma": 102.5}}}, "ground_state": {"method": "r²SCAN+U", "program": "dft", "energy_above_hull_meV_per_atom": 0, "magnetic_order": "ferromagnetic", "kind_of_order_is_decided_in_this_method": false}, "notes_on_the_results": {"notes": ["In HSE06 the crystal and the slab may have their open shells in different states, so its band edges are less sure.", "In the slab's middle, the orbitals that have a U started from the crystal's own filling. Near its faces they went on from a thinner slab's, which had started from that too. The free atoms were slightly shaken. Some or all of the outer V ions ended in another filling than the crystal's. The outer ions' other fillings weren't searched, and one may lie lower.", "The remaining notes are on the crystal's structure and ground state.", "The crystal's relaxation moved far from the starting structure.", "The crystal's relaxation began in space group R-3 with 8 atoms in the primitive cell, and didn't keep that symmetry.", "The magnetic order is undecided, since the lowest states are too close to rank with confidence.", "The gap depends on the order: in r²SCAN+U and on the same k-points, another state, with opposed spins and no net moment, has a gap that is 0.11 eV wider."]}, "run_times": {"this_property": ["The learned potential PET-OMat, first guess at the structure, which DFT may not use (8 atoms): 10 s on 4 vCPUs (Intel Xeon).", "The learned potential PET-OMat, screening and relaxations of candidate slabs, 3 runs (at most 96 atoms): from 63 s (1 face) to 5.5 min (19 faces) on 16 vCPUs, summing to 7.7 min.", "r²SCAN+U relaxation in a fixed cell, 9 runs (spin-polarised): from 7 s (8 atoms, 140 k-points, 5 steps) to 89 s (40 atoms, 20 k-points, cell with vacuum, 8 steps) on 16 vCPUs, summing to 6.7 min.", "r²SCAN+U single point, 4 runs (spin-polarised): from 17 s (8 atoms, 140 k-points) to 48 s (24 atoms, 6 k-points, cell with vacuum) on 4 vCPUs (Intel Xeon), summing to 1.7 min.", "r²SCAN+U single point, 7 runs (spin-polarised): from 13 s (24 atoms, 12 k-points, cell with vacuum) to 85 s (40 atoms, 30 k-points, cell with vacuum) on 16 vCPUs, summing to 3.9 min.", "r²SCAN+U single point with band energies, 2 runs (40 atoms, bands at 29 k-points, spin-polarised, cell with vacuum): 93 s (20 k-points) and 3.3 min (30 k-points) on 16 vCPUs (Intel Xeon).", "r²SCAN+U single point with band energies (8 atoms, 75 k-points, bands at 1 k-point, spin-polarised): 9 s on 4 vCPUs (Intel Xeon).", "HSE06 single point with band energies (8 atoms, 75 k-points, bands at 5 k-points, spin-polarised): 22 s on 16 vCPUs (Intel Xeon).", "HSE06 single point, 2 runs (24 atoms, spin-polarised, cell with vacuum): 7.0 min (6 k-points) and 16 min (12 k-points) on 16 vCPUs.", "Together these used 13 vCPU-hours.", "These runs were for 3 cuts of its faces together."]}}